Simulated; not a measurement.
{"formula": "C6H11O5N", "space_group": "P1", "property": "phonon spectrum", "method": {"name": "harmonic phonons by finite displacements in r²SCAN+rVV10", "program": "Our DFT code for the forces and phonopy 4.13 for the interpolation, with our own scripts for the force constants and sums", "known_error": "In our tests of r²SCAN, 11 of 136 crystals with a measured structure had an imaginary mode, and in 7 crystals whose lowest mode was at 20i to 73i cm⁻¹, VASP's lay within 9 cm⁻¹ of it."}, "notes": ["The LO–TO splitting is from Born charges and ε∞ found by perturbation theory in our DFT code with r²SCAN.", "The optical frequencies at Γ are without the shift of the longitudinal modes.", "The zone's boundary is listed only where a wave doubles the cell.", "The low modes, which move whole molecules or free atoms against one another, weren't tested against measurement.", "A negative frequency is an imaginary one.", "Wavevectors q are in the reciprocal axes of the conventional cell.", "The remaining notes are on the crystal's structure and ground state.", "In a crystal of molecules, the gap in r²SCAN+rVV10 was typically 35 to 45% narrower than by G₀W₀ in our tests."], "caution": "Some of these results are doubtful; see the notes after them.", "structure": {"cell": {"a": 5.387, "b": 5.767, "c": 6.48, "alpha": 103.04, "beta": 104.6, "gamma": 103.73}, "sites": [["C", "1a", 0, 0, 0], ["C", "1a", 0.0159, 0.7896, 0.1052], ["C", "1a", 0.0889, 0.9239, 0.3574], ["C", "1a", 0.2344, 0.201, 0.3931], ["C", "1a", 0.5213, 0.2959, 0.5507], ["C", "1a", 0.7272, 0.0466, 0.9826], ["H", "1a", 0.0265, 0.9624, 0.8353], ["H", "1a", 0.1137, 0.3127, 0.451], ["H", "1a", 0.1988, 0.3868, 0.1423], ["H", "1a", 0.2226, 0.8413, 0.4537], ["H", "1a", 0.3107, 0.7489, 0.9755], ["H", "1a", 0.4104, 0.2189, 0.1358], ["H", "1a", 0.5149, 0.2795, 0.7146], ["H", "1a", 0.5901, 0.6603, 0.6689], ["H", "1a", 0.6389, 0.1808, 0.4925], ["H", "1a", 0.7812, 0.7469, 0.4334], ["H", "1a", 0.8206, 0.6445, 0.0468], ["O", "1a", 0.2135, 0.6768, 0.0677], ["O", "1a", 0.5215, 0.8699, 0.847], ["O", "1a", 0.6507, 0.5468, 0.5672], ["O", "1a", 0.7238, 0.2475, 0.1015], ["O", "1a", 0.8572, 0.9141, 0.4224], ["N", "1a", 0.2261, 0.2204, 0.1629]], "relaxed_in": "r²SCAN+rVV10", "starting_structure": "a measured one from the Crystallography Open Database"}, "values": {"has_imaginary_modes": null, "highest_frequency_cm-1": 3462, "optical_frequencies_at_gamma_cm-1": [73, 95, 120, 156, 176, 195, 205, 217, 263, 305, 314, 388, 408, 419, 488, 512, 568, 630, 683, 703, 729, 746, 815, 851, 867, 891, 950, 978, 989, 1043, 1047, 1070, 1086, 1098, 1112, 1123, 1197, 1230, 1254, 1283, 1308, 1323, 1333, 1351, 1369, 1377, 1411, 1421, 1435, 1457, 1489, 1504, 1518, 1620, 1658, 2868, 3004, 3018, 3073, 3075, 3091, 3100, 3143, 3167, 3306, 3433], "highest_longitudinal_frequency_at_gamma_cm-1": 3462, "frequencies_at_zone_boundary_cm-1": {"q = (1/2, 0, 1/2)": [-18, 55, 74, 92, 121, 139, 168, 198, 202, 212, 234, 258, 298, 308, 362, 393, 424, 497, 511, 576, 631, 674, 700, 732, 745, 812, 846, 866, 912, 949, 979, 988, 1040, 1061, 1071, 1089, 1099, 1106, 1127, 1196, 1227, 1252, 1288, 1310, 1324, 1336, 1347, 1378, 1398, 1410, 1419, 1428, 1456, 1485, 1502, 1525, 1617, 1673, 2899, 3005, 3018, 3074, 3075, 3091, 3100, 3147, 3169, 3328, 3444], "q = (1/2, 0, 0)": [31, 62, 77, 100, 126, 141, 156, 178, 207, 221, 230, 276, 287, 313, 362, 389, 419, 499, 512, 575, 639, 679, 696, 722, 744, 816, 846, 867, 912, 949, 977, 989, 1040, 1062, 1071, 1090, 1100, 1106, 1130, 1200, 1223, 1249, 1286, 1308, 1326, 1336, 1348, 1375, 1395, 1412, 1423, 1429, 1458, 1486, 1501, 1520, 1616, 1672, 2896, 3005, 3018, 3074, 3075, 3092, 3100, 3143, 3168, 3324, 3441], "q = (0, 0, 1/2)": [37, 47, 66, 85, 89, 131, 156, 163, 189, 203, 224, 276, 302, 316, 390, 407, 417, 494, 509, 570, 629, 683, 712, 738, 749, 815, 850, 876, 895, 950, 978, 990, 1041, 1047, 1075, 1087, 1098, 1110, 1126, 1195, 1228, 1256, 1284, 1307, 1329, 1333, 1349, 1372, 1378, 1413, 1419, 1436, 1458, 1491, 1505, 1525, 1630, 1659, 2870, 3004, 3018, 3073, 3075, 3091, 3101, 3148, 3187, 3307, 3434], "q = (0, 1/2, 0)": [50, 55, 77, 91, 130, 139, 155, 163, 187, 216, 243, 281, 289, 307, 369, 385, 418, 490, 519, 568, 627, 685, 707, 731, 746, 812, 847, 868, 893, 951, 977, 993, 1038, 1061, 1076, 1087, 1100, 1108, 1132, 1204, 1222, 1247, 1291, 1305, 1323, 1334, 1346, 1376, 1379, 1414, 1423, 1437, 1455, 1489, 1504, 1523, 1637, 1662, 2869, 3005, 3018, 3073, 3075, 3091, 3101, 3145, 3192, 3311, 3453], "q = (0, 1/2, 1/2)": [54, 57, 71, 99, 132, 138, 148, 178, 200, 206, 223, 265, 297, 316, 370, 390, 422, 488, 517, 566, 630, 680, 712, 730, 754, 812, 847, 868, 895, 952, 979, 992, 1040, 1060, 1070, 1084, 1103, 1104, 1130, 1204, 1228, 1245, 1290, 1306, 1323, 1332, 1346, 1377, 1378, 1414, 1423, 1436, 1452, 1489, 1507, 1519, 1627, 1662, 2870, 3005, 3018, 3073, 3075, 3091, 3101, 3152, 3177, 3312, 3450], "q = (1/2, 1/2, 0)": [55, 59, 85, 98, 118, 152, 161, 178, 196, 209, 228, 258, 290, 300, 368, 399, 424, 497, 517, 567, 638, 678, 694, 723, 742, 816, 853, 864, 912, 950, 976, 988, 1038, 1045, 1070, 1087, 1104, 1119, 1125, 1206, 1230, 1262, 1280, 1298, 1322, 1332, 1351, 1371, 1398, 1413, 1417, 1423, 1459, 1487, 1500, 1519, 1616, 1680, 2890, 3005, 3018, 3074, 3075, 3092, 3100, 3144, 3185, 3315, 3437], "q = (1/2, 1/2, 1/2)": [61, 72, 83, 93, 104, 162, 165, 179, 187, 214, 235, 262, 282, 303, 366, 399, 418, 502, 514, 567, 631, 675, 701, 732, 740, 811, 851, 864, 914, 951, 973, 989, 1037, 1042, 1074, 1089, 1105, 1116, 1127, 1205, 1226, 1261, 1278, 1299, 1326, 1337, 1350, 1374, 1394, 1413, 1416, 1425, 1459, 1485, 1505, 1516, 1614, 1678, 2889, 3005, 3018, 3074, 3075, 3092, 3100, 3152, 3172, 3319, 3437]}, "dispersion_cm-1": {"(ζ, 0, 0)": {"ζ = 0": [0, 0, 0, 75, 95, 120, 156, 179, 197, 207, 217, 264, 305, 316, 388, 408, 421, 494, 521, 572, 634, 683, 705, 730, 747, 816, 851, 871, 892, 950, 978, 990, 1043, 1055, 1070, 1090, 1098, 1112, 1123, 1201, 1230, 1254, 1284, 1312, 1325, 1333, 1351, 1369, 1394, 1413, 1422, 1435, 1457, 1490, 1505, 1519, 1622, 1661, 2893, 3005, 3018, 3073, 3075, 3092, 3100, 3144, 3167, 3322, 3440], "ζ = 1/24*": [-9, 7, 19, 75, 95, 121, 156, 180, 197, 207, 218, 264, 305, 316, 388, 408, 421, 494, 520, 572, 634, 683, 705, 729, 747, 816, 851, 871, 893, 950, 978, 990, 1043, 1056, 1070, 1090, 1098, 1112, 1123, 1201, 1229, 1254, 1284, 1312, 1325, 1333, 1351, 1369, 1394, 1413, 1422, 1435, 1457, 1490, 1505, 1519, 1622, 1661, 2893, 3005, 3018, 3073, 3075, 3092, 3100, 3144, 3167, 3322, 3440], "ζ = 1/4*": [29, 42, 67, 81, 109, 133, 162, 179, 195, 208, 223, 273, 292, 318, 376, 400, 419, 498, 516, 573, 636, 682, 701, 725, 745, 816, 849, 869, 903, 949, 978, 989, 1042, 1059, 1070, 1090, 1099, 1110, 1127, 1200, 1227, 1251, 1285, 1310, 1325, 1336, 1348, 1373, 1395, 1412, 1423, 1432, 1457, 1489, 1502, 1519, 1619, 1667, 2895, 3005, 3018, 3074, 3075, 3092, 3100, 3143, 3168, 3323, 3440], "ζ = 1/2": [31, 62, 77, 100, 126, 141, 156, 178, 207, 221, 230, 276, 287, 313, 362, 389, 419, 499, 512, 575, 639, 679, 696, 722, 744, 816, 846, 867, 912, 949, 977, 989, 1040, 1062, 1071, 1090, 1100, 1106, 1130, 1200, 1223, 1249, 1286, 1308, 1326, 1336, 1348, 1375, 1395, 1412, 1423, 1429, 1458, 1486, 1501, 1520, 1616, 1672, 2896, 3005, 3018, 3074, 3075, 3092, 3100, 3143, 3168, 3324, 3441]}, "(0, ζ, 0)": {"ζ = 0": [0, 0, 0, 73, 95, 120, 156, 176, 197, 217, 223, 264, 307, 317, 388, 410, 419, 489, 512, 569, 630, 683, 703, 730, 749, 816, 851, 868, 891, 950, 978, 990, 1043, 1053, 1075, 1086, 1099, 1114, 1123, 1198, 1232, 1254, 1283, 1309, 1323, 1333, 1351, 1369, 1378, 1411, 1423, 1435, 1457, 1489, 1505, 1524, 1645, 1662, 2868, 3004, 3018, 3073, 3075, 3091, 3100, 3145, 3198, 3311, 3452], "ζ = 1/24*": [-10, 8, 19, 73, 96, 120, 155, 176, 196, 216, 223, 265, 307, 316, 388, 409, 419, 489, 512, 569, 630, 683, 703, 730, 749, 816, 851, 868, 891, 950, 978, 990, 1043, 1053, 1075, 1086, 1099, 1114, 1124, 1198, 1232, 1254, 1283, 1309, 1323, 1333, 1351, 1369, 1378, 1412, 1423, 1435, 1457, 1489, 1505, 1524, 1645, 1662, 2868, 3004, 3018, 3073, 3075, 3091, 3100, 3145, 3198, 3311, 3452], "ζ = 1/4*": [35, 40, 65, 80, 116, 124, 151, 182, 190, 209, 231, 274, 301, 309, 382, 395, 418, 491, 516, 568, 629, 684, 705, 730, 748, 814, 849, 868, 892, 951, 977, 991, 1040, 1057, 1076, 1085, 1101, 1110, 1127, 1201, 1228, 1249, 1288, 1306, 1324, 1334, 1348, 1373, 1378, 1412, 1423, 1436, 1456, 1489, 1504, 1524, 1641, 1662, 2869, 3005, 3018, 3073, 3075, 3091, 3100, 3145, 3195, 3311, 3453], "ζ = 1/2": [50, 55, 77, 91, 130, 139, 155, 163, 187, 216, 243, 281, 289, 307, 369, 385, 418, 490, 519, 568, 627, 685, 707, 731, 746, 812, 847, 868, 893, 951, 977, 993, 1038, 1061, 1076, 1087, 1100, 1108, 1132, 1204, 1222, 1247, 1291, 1305, 1323, 1334, 1346, 1376, 1379, 1414, 1423, 1437, 1455, 1489, 1504, 1523, 1637, 1662, 2869, 3005, 3018, 3073, 3075, 3091, 3101, 3145, 3192, 3311, 3453]}, "(0, 0, ζ)": {"ζ = 0": [0, 0, 0, 73, 96, 121, 156, 176, 202, 206, 225, 272, 307, 317, 388, 409, 420, 489, 512, 569, 630, 684, 712, 735, 747, 817, 853, 879, 892, 950, 978, 989, 1043, 1047, 1072, 1086, 1098, 1113, 1124, 1198, 1230, 1254, 1283, 1309, 1323, 1334, 1352, 1369, 1378, 1411, 1422, 1435, 1458, 1491, 1505, 1522, 1632, 1659, 2870, 3004, 3017, 3073, 3075, 3091, 3100, 3148, 3187, 3306, 3434], "ζ = 1/24*": [-3, 7, 11, 73, 96, 121, 156, 176, 201, 206, 225, 272, 307, 317, 388, 409, 420, 489, 512, 569, 630, 684, 712, 735, 747, 817, 853, 879, 892, 950, 978, 989, 1043, 1047, 1072, 1086, 1098, 1113, 1124, 1198, 1230, 1254, 1283, 1309, 1323, 1334, 1352, 1369, 1378, 1411, 1422, 1435, 1458, 1491, 1505, 1522, 1632, 1659, 2870, 3004, 3017, 3073, 3075, 3091, 3100, 3148, 3187, 3306, 3434], "ζ = 1/4*": [27, 34, 55, 71, 92, 126, 155, 171, 194, 206, 225, 274, 305, 317, 389, 408, 418, 491, 510, 570, 630, 684, 713, 736, 748, 816, 851, 877, 894, 950, 978, 989, 1042, 1047, 1074, 1086, 1098, 1112, 1125, 1196, 1229, 1255, 1283, 1308, 1326, 1333, 1350, 1371, 1377, 1412, 1420, 1436, 1458, 1491, 1505, 1523, 1631, 1659, 2870, 3004, 3018, 3073, 3075, 3091, 3101, 3148, 3187, 3307, 3434], "ζ = 1/2": [37, 47, 66, 85, 89, 131, 156, 163, 189, 203, 224, 276, 302, 316, 390, 407, 417, 494, 509, 570, 629, 683, 712, 738, 749, 815, 850, 876, 895, 950, 978, 990, 1041, 1047, 1075, 1087, 1098, 1110, 1126, 1195, 1228, 1256, 1284, 1307, 1329, 1333, 1349, 1372, 1378, 1413, 1419, 1436, 1458, 1491, 1505, 1525, 1630, 1659, 2870, 3004, 3018, 3073, 3075, 3091, 3101, 3148, 3187, 3307, 3434]}}, "density_of_states": {"bin_width_cm-1": 200, "percent_of_modes": [13, 10, 6, 7, 10, 11, 14, 10, 3, 0, 0, 0, 0, 0, 1, 12, 1, 1], "percent_imaginary": "<0.1"}, "mean_frequency_cm-1": null, "zero_point_energy_meV_per_atom": null, "vibrational_entropy_J_per_K_mol_atoms": null, "isochoric_heat_capacity_J_per_K_mol_atoms": null}, "ground_state": {"method": "r²SCAN+rVV10", "program": "our DFT code", "energy_above_hull_meV_per_atom": 180, "magnetic_order": "none"}, "notes_on_the_results": {"notes": ["The force constants are from frozen waves at 8 distinct wavevectors, on a superlattice that is at least 10 Å across. One more wave was calculated, where the interpolation was imaginary.", "It isn't settled whether any mode is imaginary. The lowest calculated mode is 18i cm⁻¹ at q = (1/2, 0, 1/2). That mode's stiffness is within the calculation's noise of zero. It has 80% of its kinetic energy on O and 12% on C. O moves furthest.", "The sums over the modes don't count as values, since they need every mode to be real, which is in doubt. With every imaginary mode taken as a real one of the same size, the sums over the zone give a mean frequency of 1210 cm⁻¹, a zero-point energy of 224.9 meV per atom, and at 298 K an entropy of 8.6 and a heat capacity of 8.4 J/(K·mol of atoms). The lowest gap in the spectrum runs from 243 to 251 cm⁻¹.", "The dispersion's lines are in the reciprocal axes of the conventional cell, and run from Γ up to the wave that doubles the primitive cell. A point with * is interpolated, which is least sure for the lowest branches, and can make a real mode imaginary. At ζ = 0 the longitudinal modes have their shift for that direction. Here the interpolation may well make the lowest modes too soft."]}, "run_times": {"this_property": ["Our DFT code, r²SCAN+rVV10 single point, 692 runs: from 4 s (23 atoms, 64 k-points) to 47 s (115 atoms, 12 k-points) on 16 vCPUs, summing to 2.5 h.", "Our DFT code, r²SCAN DFPT permittivity and Born charges with their ground state (23 atoms, 60 k-points, further k-points of its own for the field's response): 17 s on 16 vCPUs (Intel Xeon).", "phonopy, phonon spectrum and thermal properties from given force constants (23 atoms): 53 s on 4 vCPUs (Intel Xeon).", "phonopy, phonon density of states from given force constants (23 atoms): 20 s on 4 vCPUs (Intel Xeon).", "phonopy, phonon dispersion from given force constants (23 atoms): 2 s on 4 vCPUs (Intel Xeon).", "Together these used 40 vCPU-hours."]}}